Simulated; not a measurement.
{"formula": "NiIrF6", "space_group": "R-3", "property": "dielectric response", "method": {"name": "r²SCAN+U (U = 2.4 eV on Ni) finite displacements for the vibrations and the Born charges, by forces and Berry phases, and HSE06 perturbation theory for the electronic permittivity, at 0 K, in its magnetic order", "program": "dft", "known_error": "In our tests of this method on magnetic insulators in which HSE06 gave a value, most of them with a U, the electronic permittivity was typically 5% from the measured one (12 crystals, whose mean errors reached 10%), and the static one typically 7% (15, many measured at room temperature, whose mean errors reached 21%), but no tested crystal had a moment on a 4d or 5d metal."}, "notes": ["Perturbation theory here doesn't take r²SCAN with spin, so the electronic permittivity is HSE06's, on the same structure.", "The indices and the reflectance, at normal incidence, hold well below the gap and above the vibrations, and the polarisability is by Clausius and Mossotti's relation. A single permittivity is a mean over directions, and the single index and the reflectance follow from the mean electronic permittivity. The principal indices are listed lowest first, and the birefringence is their spread.", "Tensors have x along a and y in the plane of a and b, and a Born tensor is that of the atom at its site's listed position, with a row for each direction of the field.", "The listed frequencies are harmonic, at Γ and transverse, with each degenerate set given once. Stability away from Γ wasn't calculated.", "The values leave out spin–orbit coupling.", "The remaining notes are on the crystal's structure and ground state.", "r²SCAN+U can choose the wrong magnetic order, or give one to a crystal that really has none."], "caution": "Some of these results are doubtful; see the notes after them.", "structure": {"cell": {"a": 4.957, "c": 13.666}, "sites": [["Ni", "3a", 0, 0, 0], ["Ir", "3b", 0, 0, 0.5], ["F", "18f", 0.0082, 0.3559, 0.2499]], "relaxed_in": "r²SCAN+U (U = 2.4 eV on Ni)", "starting_structure": "a calculated one, made by putting other elements into a structure from the Materials Project or the Crystallography Open Database and relaxing it with the learned potential PET-OMat"}, "values": {"static_permittivity": 4.74, "electronic_permittivity": 2.85, "ionic_permittivity": 1.9, "refractive_index": 1.69, "principal_refractive_indices": [1.676, 1.676, 1.708], "birefringence": 0.032, "reflectance_below_the_gap": 0.065, "electronic_polarisability_Å3_per_formula_unit": 8.82, "static_permittivity_tensor": [[4.57, 0, 0], [0, 4.57, 0], [0, 0, 5.09]], "electronic_permittivity_tensor": [[2.81, 0, 0], [0, 2.81, 0], [0, 0, 2.92]], "born_charges_e": [{"site": "Ni", "mean": 2.46, "tensor": [[2.37, -0.41, 0], [0.41, 2.37, 0], [0, 0, 2.64]]}, {"site": "Ir", "mean": 3.7, "tensor": [[3.64, 0.42, 0], [-0.42, 3.64, 0], [0, 0, 3.8]]}, {"site": "F", "mean": -1.03, "tensor": [[-1.02, -0.54, 0.61], [-0.54, -0.99, 0.53], [0.61, 0.56, -1.07]]}], "infrared_active_frequencies_cm-1": [201, 218, 221, 245, 366, 373, 558, 558], "permittivity_that_each_adds": [0.27, 0.23, 0.12, 0.1, 0.05, 0.18, 0.35, 0.6], "other_optical_frequencies_cm-1": [146, 243, 256, 276, 453, 633], "highest_polar_longitudinal_frequency_cm-1": 656}, "ground_state": {"method": "r²SCAN+U", "program": "dft", "energy_above_hull_meV_per_atom": 0, "magnetic_order": "ferromagnetic"}, "notes_on_the_results": {"notes": ["Of the 1.90 that the ions add to the mean permittivity, 0.60 comes from the vibration at 558 cm⁻¹ (kinetic energy 86% F and 13% Ir), 0.35 from that at 558 cm⁻¹ (85% F and 15% Ir) and 0.27 from that at 201 cm⁻¹ (88% F and 11% Ni). The polar vibrations' mean frequency, weighted by what each adds and taken over inverse squares, is 306 cm⁻¹.", "The lowest optical vibration's kinetic energy is 100% F, and the highest one's 100% F.", "Where the gap without exact exchange is narrow or closed, as it is here, HSE06's electronic permittivity can be far off.", "The structure's symmetry forbids piezoelectricity.", "For comparison, the crystal was relaxed again and calculated wholly in PBEsol, with a U of 2.5 eV on Ir and 6.2 eV on Ni. Its volume there is 1.5% larger. Its gap on the k-mesh is then 1.06 eV. That gives a mean electronic permittivity of 3.15 and a static one of 5.17, with the lowest vibration at 136 cm⁻¹. That relaxation, and any run in PBEsol with phonons or Berry phases, count in this record's times, but not in its values.", "The remaining notes are on the crystal's structure and ground state.", "The crystal has moments on Ir, which has no U, and in our tests on such compounds the gap in r²SCAN+U was typically a third of HSE06's.", "The ground state leaves out spin–orbit coupling, which is strong on Ir, and can change or remove the moments, and with them the order and any gap.", "A further run with spin–orbit coupling ended with markedly other moments than the ground state's, which may or may not be the coupling's doing."]}, "run_times": {"this_property": ["r²SCAN+U finite-difference Γ-point phonons with their ground state (8 atoms, 432 k-points, spin-polarised): 2.5 min on 16 vCPUs (Intel Xeon).", "r²SCAN+U single point with Berry-phase polarisation (8 atoms, 8×8×8 k-mesh, spin-polarised): 42 s on 4 vCPUs (Intel Xeon).", "r²SCAN+U single point with Berry-phase polarisation, 8 runs (8 atoms, 8×8×8 k-mesh, spin-polarised): 20 to 73 s each on 16 vCPUs, summing to 5.7 min.", "HSE06 single point (8 atoms, 98 k-points, spin-polarised): 22 s on 16 vCPUs (Intel Xeon).", "HSE06 DFPT permittivity and Born charges with their ground state (8 atoms, 98 k-points, further k-points of its own for the field's response, spin-polarised): 3.3 min on 16 vCPUs (Intel Xeon).", "PBEsol+U single point, 5 runs (8 atoms, spin-polarised): from 5 s (98 k-points) to 12 s (432 k-points) on 4 vCPUs (AMD EPYC), summing to 35 s.", "PBEsol+U search for the lowest filling of the orbitals, 2 runs (8 atoms, 3×3×3 k-mesh, spin-polarised, light settings): 4 to 19 s each on 4 vCPUs (AMD EPYC).", "PBEsol+U relaxation (8 atoms, 98 k-points, spin-polarised, 6 steps): 11 s on 4 vCPUs (AMD EPYC).", "PBEsol+U single point with band energies, 3 runs (8 atoms, 432 k-points, spin-polarised): from 13 s (bands at 15 k-points) to 18 s (bands at 114 k-points) on 4 vCPUs (AMD EPYC), summing to 45 s.", "PBEsol+U DFPT Γ-point phonons, permittivity and Born charges with their ground state (8 atoms, 245 k-points, further k-points of its own for the field's response, spin-polarised): 58 s on 16 vCPUs (Intel Xeon).", "Together these used 3.6 vCPU-hours."]}}